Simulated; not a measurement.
{"formula": "FePd3Sb8", "space_group": "R-3", "property": "relaxed structure and formation energy", "method": {"name": "r²SCAN", "program": "dft", "known_error": "On magnetic metals in our tests, it missed measured formation enthalpies by 0.08 eV per atom and volumes by 2% on average. Its competing phases and elements may have used any of our builds. Put on one zero, their energies agreed within 0.13 meV per atom in nine of ten, but about one magnetic run in fifty ended in another state."}, "notes": ["A learned potential took the relaxation's first steps, and DFT finished it. No distortion of lower symmetry was looked for, except any that an order of spins or orbitals brings, so the crystal may be unstable against one.", "The values with spin–orbit coupling rest on a further run, with no atom moved and the spins started along c. All the others leave it out.", "The hull is built from a list of measured and predicted phases of these elements, in the same method. Most of those were relaxed by a learned potential and then loosely by DFT, which in a few left the potential's cell as it was.", "In our tests the cohesive energies of 22 transition metals missed by 0.4 eV per atom on average, and a compound carries its elements' errors in proportion.", "The states at the Fermi level are averaged over about 0.1 eV.", "A label such as Sb1 counts that element's sites, in the structure's order.", "Our list of phases has no other structure of this formula, so none was compared.", "r²SCAN puts the magnetic metals Cr, Fe and Co too low in energy beside many of their compounds, so one that has been made can seem unstable, most of all where that element is among its competing phases. In our tests, the formation energies of CoSb, Co₂P, Zr₂Co, HfCo₂, FeGe, FeSi and Cr₃Si lay about 0.1 to 0.2 eV per atom above measured ones, but those of Pt's alloys with Cr or Fe (CrPt₃, FePt, FePt₃ and Fe₃Pt) lay about as far below.", "r²SCAN can give a metal moments that are too large, or that the real one lacks, and can choose the wrong order."], "values": {"formation_energy_eV_per_atom": -0.214, "energy_above_hull_meV_per_atom": 47, "cohesive_energy_eV_per_atom": 3.32, "band_gap_eV": 0.0, "states_at_fermi_level_per_eV_per_atom": 0.28, "unenhanced_sommerfeld_coefficient_mJ_per_K2_per_mol_of_atoms": 0.66, "density_g_per_cm3": 8.15, "volume_Å3_per_atom": 22.9, "magnetic_order": "antiferromagnetic", "kind_of_order_is_decided_in_this_method": true, "net_moment_μB_per_formula_unit": 0.0, "formation_energy_with_spin_orbit_eV_per_atom": -0.21, "band_gap_with_spin_orbit_eV": 0.0, "states_at_fermi_level_with_spin_orbit_per_eV_per_atom": 0.28, "dimensions_of_bonding": 3, "is_polar": false, "nearest_neighbours_Å": {"Fe–Sb": 2.65, "Pd–Sb": 2.69}, "neighbours": {"Fe": "6 Sb at 2.65 Å [octahedron, angles 85 to 95°]", "Pd": "6 Sb (2 at 2.69 and 4 at 2.71 Å) [octahedron, angles 84 to 96°]", "Sb1": "3 Pd at 2.69 Å and 1 Sb at 2.84 Å", "Sb2": "1 Fe at 2.65 Å, 2 Pd at 2.71 Å and 1 Sb at 2.86 Å"}, "lowest_mixture_of_other_formulas": [{"formula": "PdSb2", "space_group": "Pa-3", "share_of_atoms": 0.625, "formation_energy_eV_per_atom": -0.344, "structure_is_from": "the Materials Project"}, {"formula": "FePdSb6", "space_group": "C2/m", "share_of_atoms": 0.333, "formation_energy_eV_per_atom": -0.138, "structure_is_from": "the Materials Project"}, {"formula": "Fe", "share_of_atoms": 0.042}], "energy_above_that_mixture_meV_per_atom": 47}, "structure": {"cell": {"a": 9.199, "c": 11.251}, "sites": [["Fe", "3a", 0, 0, 0], ["Pd", "9e", 0.5, 0, 0], ["Sb", "6c", 0, 0, 0.3738], ["Sb", "18f", 0.0012, 0.247, 0.1224]], "relaxed_in": "r²SCAN", "before_relaxation": {"source": "a calculated one, made by putting other elements into a structure from the Materials Project or the Crystallography Open Database and relaxing it with the learned potential PET-OMat", "space_group": "R-3", "cell": {"a": 9.159, "c": 11.312}, "sites": [["Fe", "3a", 0, 0, 0], ["Pd", "9e", 0.5, 0, 0], ["Sb", "6c", 0, 0, 0.3743], ["Sb", "18f", 0.0028, 0.2361, 0.1206]]}}, "notes_on_the_results": {"notes": ["The formation energy is relative to ferromagnetic bcc Fe, fcc Pd (ferromagnetic in r²SCAN, unlike the real metal; the moments lower that metal by about 10 meV per Pd atom) and rhombohedral Sb."]}, "run_times": {"relaxation_and_ground_state": ["The learned potential PET-OMat, first guess at the structure, which DFT may not use (12 atoms): 11 s on 4 vCPUs (AMD EPYC).", "r²SCAN single point, 2 runs (12 atoms): 13 s (128 k-points, light settings) and 15 s (32 k-points, spin-polarised) on 4 vCPUs (AMD EPYC).", "r²SCAN single point, 11 runs (spin-polarised): from 9 s (12 atoms, 128 k-points, light settings) to 2.9 min (24 atoms, 160 k-points) on 16 vCPUs (AMD EPYC), summing to 9.5 min.", "r²SCAN relaxation, 2 runs (spin-polarised): 25 s (12 atoms, 128 k-points, 7 steps) and 3.8 min (24 atoms, 64 k-points, 8 steps) on 16 vCPUs (AMD EPYC).", "r²SCAN relaxation (24 atoms, 4×4×4 k-mesh, spin-polarised, 5 steps): 4.0 min on 16 vCPUs (AMD EPYC).", "r²SCAN single point with band energies (24 atoms, 160 k-points, bands at 224 k-points, spin-polarised): 4.7 min on 16 vCPUs (AMD EPYC).", "r²SCAN single point with density of states (24 atoms, 40 k-points, 320-point k-mesh for the density of states, spin-polarised): 2.9 min on 16 vCPUs (AMD EPYC).", "r²SCAN+SOC single point with density of states (24 atoms, 40 k-points, 320-point k-mesh for the density of states): 7.7 min on 16 vCPUs (AMD EPYC).", "Together these used 8.9 vCPU-hours."]}}